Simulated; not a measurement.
{"property": "segregation of a dopant, solute or vacancy to a planar fault", "host": "Au", "host_structure": "fcc", "fault": "intrinsic stacking fault on (1 1 1)", "guest": "La on a site of Au", "series": ["Guests on sites of Au at the intrinsic stacking fault on (1 1 1) in fcc Au"], "definition": "A segregation energy is that of the cell with the guest at a site, less that with it at the reference, 13.1 Å from the fault's middle. A negative one means that the fault binds the guest.", "method": "r²SCAN in VASP 6.6.1, with plane waves and PAW, in a fixed periodic cell of 132 sites, in which the faults lie 26 Å apart and the guest 10.1 Å from its images. The learned potential PET-MAD, which knows no charge, relaxed 15 starts, with the guest or its neighbours pushed off each site. r²SCAN relaxed every atom, from each ideal site, with no shake to break a start's symmetry. It took the PAW files Au and La, and our own optimiser moved the atoms. Any Bader charges are critic2's, on VASP's grid, and any moments are within the PAW spheres. The plane waves had a cutoff of 350 eV, with Gaussian smearing of 0.2 eV, and energies are taken to zero width. It was relaxed on 4×4×1 k-points, and its energy is on 6×6×2. Each final structure was run with and without spin, on the coarser mesh, and the lower state kept. PBEsol and RPBE repeated the main sites as single points on r²SCAN's structures, at 350 and 350 eV. The structures were scaled by 0.989 for PBEsol and 1.017 for RPBE, which brings the pure host to that functional's own volume. There is no spin–orbit coupling, and no vibration or temperature. Neighbours are listed out to 3.56 Å, or to 1.22 times the nearest one's distance if that is more. The clean fault's and the perfect crystal's values are from smaller cells, with their own meshes and cutoffs.", "known_errors": "No segregation energy has been checked directly. The changes that they imply in an intrinsic fault's energy missed their check against four measured alloys of Cu and Ag, with 5 to 10% of solute: all fell, as measured, but the median error was 75% (8 mJ/m²), and the three of Cu fell too far. Wider or longer cells, or denser k-meshes, moved the energies of ten substitutional solutes in nonmagnetic elemental metals by 0.005 eV (5%) on average, and at most by 0.02. Larger cells weren't tried in compounds. A search with three times the starts and no symmetry changed one of 13 cases drawn at random, none of them an interstitial, by over 0.01 eV. That was Ni in TiN, by 0.06, which can leave its site in several directions. A metal's expansion is an estimate, corrected by the finer mesh's stress and a guessed stiffness, and can differ by 0.05 Å from its relaxed structure's. Any checks and tests that are quoted were made in another program, our DFT code, on like cells. On six nonmagnetic solutes in metals, the two programs' segregation energies differed on average by 0.005 eV (6%) in r²SCAN, and 0.006 (9%) in PBEsol and RPBE.", "segregation_energy_on_the_site_nearest_the_fault's_middle_eV": {"r2SCAN": -0.124, "PBEsol": -0.103, "RPBE": -0.105}, "agreement": "The methods agree on the sign. They span 0.021, or 19% of their mean size.", "sites": [{"height_ang": -1.2, "segregation_energy_eV": {"r2SCAN": -0.124, "PBEsol": -0.103, "RPBE": -0.105}, "r2SCAN": {"without_the_guest": {"stacking": "hexagonal", "neighbours_ang": "6 Au at 2.918, 3 Au at 2.926, 3 Au at 2.936"}, "neighbours_ang": "6 Au at 3.017, 3 Au at 3.053, 3 Au at 3.069", "move_off_the_site_ang": 0.03, "bader_charge_e": 1.7, "segregation_on_the_coarser_mesh_eV": -0.136}}, {"height_ang": -3.59, "segregation_energy_eV": {"r2SCAN": -0.054, "PBEsol": -0.043, "RPBE": -0.047}, "r2SCAN": {"without_the_guest": {"stacking": "cubic", "neighbours_ang": "9 Au at 2.918, 3 Au at 2.926"}, "neighbours_ang": "6 Au at 3.004, 3 Au at 3.044, 3 Au at 3.058", "move_off_the_site_ang": 0.03, "bader_charge_e": 1.6, "segregation_on_the_coarser_mesh_eV": -0.054}}, {"height_ang": -5.98, "segregation_energy_eV": {"r2SCAN": -0.003}, "r2SCAN": {"without_the_guest": {"stacking": "cubic", "neighbours_ang": "12 Au at 2.918"}, "neighbours_ang": "6 Au at 3.004, 3 Au at 3.042, 3 Au at 3.047", "move_off_the_site_ang": 0.0, "bader_charge_e": 1.6, "segregation_on_the_coarser_mesh_eV": 0.003}}, {"height_ang": -10.74, "segregation_energy_eV": {"r2SCAN": 0.002}, "r2SCAN": {"without_the_guest": {"stacking": "cubic", "neighbours_ang": "12 Au at 2.918"}, "neighbours_ang": "6 Au at 3.004, 6 Au at 3.046", "move_off_the_site_ang": 0.0, "bader_charge_e": 1.6, "segregation_on_the_coarser_mesh_eV": 0.005}}, {"height_ang": -13.13, "role": "the reference", "stands_at_eV": 0.0, "r2SCAN": {"without_the_guest": {"stacking": "cubic", "neighbours_ang": "12 Au at 2.918"}, "neighbours_ang": "6 Au at 3.003, 6 Au at 3.045", "move_off_the_site_ang": 0.0, "bader_charge_e": 1.6}}], "change_in_the_fault's_energy_for_each_percent_of_those_sites_mJ_per_m2": {"about": "It's an estimate for dilute guests spread at random, with no segregation. One part sums the energies on the 6 atomic planes of Au nearest the fault, and is uncertain by about 0.7, from the reference alone. The other is from the fault's own stress, as each per cent changes the lattice by +0.318%, taken as alike along all axes.", "r2SCAN": -2.7, "its_parts": {"from_the_sites": -7.9, "from_the_lattice": 5.1}}, "relaxation_volume_at_the_reference_from_the_cell's_pressure_r2SCAN_ang3": 16.8, "clean_fault_r2SCAN": {"energy_mJ_per_m2": 30.9, "expansion_along_the_normal_ang": 0.04, "volume_for_each_site_ang3": 17.6}, "perfect_crystal_r2SCAN": {"space_group": "Fm-3m (225)", "unstrained_cell_to_which_the_indices_refer": {"a_ang": 4.127, "b_ang": 4.127, "c_ang": 4.127, "alpha": 90.0, "beta": 90.0, "gamma": 90.0}, "bulk_modulus_at_fixed_shape_and_sites_GPa": 155}, "structures_r2SCAN": {"about": "The atoms are those nearest the guest, in Å from it, with z along the fault's normal.", "cell_ang": [[8.754, -5.054, 0.0], [0.0, 10.108, 0.0], [0.0, 0.0, 26.255]], "at_a_height_of_-1.2_ang": ["La 0.000 0.000 0.000", "Au 1.577 2.572 -0.034", "Au 3.016 0.079 -0.034", "Au -1.439 -2.652 -0.034", "Au 1.439 -2.652 -0.034", "Au -3.016 0.079 -0.034", "Au -1.577 2.572 -0.034", "Au 1.531 0.884 2.489", "Au 0.000 -1.768 2.489", "Au -1.531 0.884 2.489", "Au 1.508 0.871 -2.528", "Au 0.000 -1.741 -2.528", "Au -1.508 0.871 -2.528", "Au -2.854 -1.648 2.364", "Au 2.854 -1.648 2.364", "Au 0.000 3.295 2.364", "Au -2.857 -1.650 -2.414", "Au 2.857 -1.650 -2.414", "Au 0.000 3.299 -2.414", "Au 0.000 0.000 4.802", "Au -4.294 -2.479 -0.033", "Au 0.000 4.958 -0.033", "Au 4.294 -2.479 -0.033", "Au 1.448 -4.271 2.402", "Au -2.975 3.389 2.402", "Au 1.443 -4.265 -2.459", "Au -2.972 3.382 -2.459", "Au -1.460 -0.843 -4.866", "Au 0.000 1.686 -4.866", "Au 1.460 -0.843 -4.866"], "at_the_reference": ["La 0.000 0.000 0.000", "Au 1.502 2.601 0.000", "Au 3.003 0.000 0.000", "Au -1.502 -2.601 0.000", "Au 1.502 -2.601 0.000", "Au -3.003 0.000 0.000", "Au -1.502 2.601 0.000", "Au 1.513 0.874 -2.494", "Au -1.513 -0.874 2.494", "Au 1.513 -0.874 2.494", "Au 0.000 -1.747 -2.494", "Au 0.000 1.747 2.494", "Au -1.513 0.874 -2.494", "Au 2.879 1.662 2.391", "Au -2.879 -1.662 -2.391", "Au 0.000 -3.324 2.391", "Au 2.879 -1.662 -2.391", "Au -2.879 1.662 2.391", "Au 0.000 3.324 -2.391", "Au -4.377 -2.527 0.000", "Au 0.000 5.054 0.000", "Au -4.377 2.527 0.000", "Au 2.956 -3.380 2.417", "Au 1.450 -4.250 -2.417", "Au -1.450 4.250 2.417", "Au -2.956 3.380 -2.417", "Au 1.461 0.843 4.824", "Au -1.461 -0.843 -4.824", "Au 0.000 -1.687 4.824", "Au 1.461 -0.843 -4.824"]}, "run_times": ["r²SCAN relaxation of the perfect crystal, in VASP (1 atoms): 424 s on 16 vCPUs (AMD EPYC).", "r²SCAN relaxation of a fault, with single points of it and of the perfect crystal, in VASP (11 atoms): 1,993 s on 32 vCPUs (AMD EPYC).", "a search of a guest's sites and forms on the learned potential PET-MAD (132 atoms): 40 s on 16 vCPUs (AMD EPYC).", "r²SCAN runs of the wide cell without a guest, in VASP, 2 runs (132 atoms): 6,134 to 7,513 s each on 32 vCPUs (AMD EPYC).", "r²SCAN relaxation and single point of a guest at one site, in VASP, 5 runs (132 atoms): 7,969 to 21,069 s each on 32 vCPUs (AMD EPYC, Intel Xeon).", "PBEsol search for the perfect crystal's volume, in VASP (1 atoms): 59 s on 16 vCPUs (Intel Xeon).", "PBEsol single points on r²SCAN's structures, in VASP, 3 runs (132 atoms): 8,130 to 12,472 s each on 32 vCPUs (AMD EPYC).", "RPBE search for the perfect crystal's volume, in VASP (1 atoms): 77 s on 16 vCPUs (Intel Xeon).", "RPBE single points on r²SCAN's structures, in VASP, 3 runs (132 atoms): 12,940 to 13,824 s each on 32 vCPUs (AMD EPYC, Intel Xeon)."]}